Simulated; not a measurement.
{"formula": "BaSnS2", "space_group": "P2_1/c", "property": "Seebeck coefficient against doping and temperature", "of": {"carriers": "holes"}, "method": {"name": "Boltzmann equation at a constant relaxation time, on HSE06's bands with spin–orbit coupling, as our own script fitted them to its levels and r²SCAN's", "program": "The DFT code and BoltzTraP2 26.3.1", "known_error": "In our only tests with gaps over 1 eV in r²SCAN, on three oxides and TiCoSb, whose gaps reach 2.2 eV, it fell short of all 14 measured coefficients, typically by a third. Our checks add no k-points between the lines that a note describes, so a value can occasionally be off by several times what they show, above all where many bands cross near an edge, as in a supercell."}, "notes": ["Each mass is that of one parabolic band with as many holes and the same conductivity or Seebeck coefficient.", "The values without an axis are for grains of all orientations side by side. In so low a symmetry the axes are the conductivity's principal ones, which are found anew at each doping and temperature.", "While one sign of carrier conducts, the coefficient depends on how the relaxation time changes with energy, and not on its length. The second set of values has scattering in proportion to the density of states, which in doped crystals missed measurements by more, nearly always falling short, and sometimes had the wrong sign.", "Doping only moves the Fermi level in the static crystal's bands, which is crude at 10²¹ per cm³. Phonon drag and polarons are left out, and whether the crystal can be so doped or so heated isn't calculated.", "The remaining notes are on the crystal's structure and ground state.", "The gap in r²SCAN+rVV10 is typically 20 to 30% too narrow, by our tests."], "structure": {"cell": {"a": 6.102, "b": 12.155, "c": 6.262, "beta": 97.26}, "sites": [["Ba", "4e", 0.063, 0.1188, 0.2594], ["Sn", "4e", 0.4527, 0.6317, 0.6979], ["S", "4e", 0.1311, 0.125, 0.7669], ["S", "4e", 0.4221, 0.6605, 0.1061]], "relaxed_in": "r²SCAN+rVV10", "starting_structure": "a measured one from the Crystallography Open Database"}, "values": {"net_doping_per_cm3": [1e+18, 1e+19, 1e+20, 1e+21], "seebeck_coefficient_microvolt_per_K": {"300 K": [465, 271, 111, 49], "600 K": [584, 388, 209, 83], "900 K": [658, 461, 271, 110]}, "seebeck_coefficient_with_scattering_by_density_of_states_microvolt_per_K": {"300 K": [408, 214, 50, 17], "600 K": [498, 301, 116, 18], "900 K": [563, 365, 174, 34]}, "seebeck_coefficient_by_axis_microvolt_per_K": {"best conducting": {"300 K": [467, 273, 119, 51], "600 K": [597, 401, 223, 88], "900 K": [672, 474, 283, 118]}, "second": {"300 K": [470, 276, 117, 53], "600 K": [592, 396, 216, 84], "900 K": [663, 466, 275, 108]}, "third": {"300 K": [456, 262, 91, 29], "600 K": [550, 353, 169, 58], "900 K": [618, 421, 231, 90]}}, "conductivity_over_relaxation_time_1e18_per_ohm_m_s": {"300 K": [0.052, 0.51, 4.4, 27], "600 K": [0.04, 0.4, 3.6, 24], "900 K": [0.031, 0.31, 2.9, 21]}, "conductivity_over_relaxation_time_by_axis_1e18_per_ohm_m_s": {"best conducting": {"300 K": [0.059, 0.59, 5.2, 39], "600 K": [0.049, 0.49, 4.6, 35], "900 K": [0.04, 0.4, 3.9, 30]}, "second": {"300 K": [0.054, 0.53, 4.8, 33], "600 K": [0.044, 0.44, 4.1, 29], "900 K": [0.035, 0.35, 3.3, 25]}, "third": {"300 K": [0.042, 0.41, 3.3, 9.8], "600 K": [0.028, 0.27, 2.3, 9.2], "900 K": [0.018, 0.18, 1.6, 8.3]}}, "fermi_level_below_the_valence_band_top_eV": {"300 K": [-0.07, -0.01, 0.08, 0.25], "600 K": [-0.22, -0.1, 0.04, 0.24], "900 K": [-0.4, -0.22, -0.03, 0.21]}, "conductivity_mass_in_electron_masses": {"300 K": [0.55, 0.55, 0.63, 1.0], "600 K": [0.7, 0.71, 0.77, 1.2], "900 K": [0.91, 0.91, 0.96, 1.3]}, "seebeck_mass_in_electron_masses": {"300 K": [0.8, 0.81, 0.88, 1.7], "600 K": [1.0, 1.0, 1.1, 1.4], "900 K": [1.2, 1.2, 1.2, 1.4]}, "highest_power_factor_over_relaxation_time_1e10_W_per_m_K2_s": {"300 K": 8.1, "600 K": 20, "900 K": 30}, "doping_at_that_power_factor_per_cm3": {"300 K": 6e+20, "600 K": 5e+20, "900 K": 5e+20}, "seebeck_coefficient_at_that_power_factor_microvolt_per_K": {"300 K": 68, "600 K": 123, "900 K": 161}, "with_a_coefficient_of_at_least_100_microvolt_per_K": {"highest_power_factor_over_relaxation_time_1e10_W_per_m_K2_s": {"300 K": 5.6}, "doping_at_that_power_factor_per_cm3": {"300 K": 1e+20}, "seebeck_coefficient_at_that_power_factor_microvolt_per_K": {"300 K": 100}}, "gap_of_these_bands_eV": 2.36}, "ground_state": {"method": "r²SCAN+rVV10", "program": "dft", "energy_above_hull_meV_per_atom": 0, "magnetic_order": "none"}, "notes_on_the_results": {"notes": ["The bands are r²SCAN's, corrected by a fit to HSE06's own levels at 36 k-points. Near the edges the fit misses a point that is left out of it by about 3 meV, on average.", "The bands have a gap of 2.36 eV, against a gap of 2.03 eV in r²SCAN with spin–orbit coupling.", "The sums count the calculated bands' states within 1.2 eV of the band edges, with BoltzTraP2's limit on the Fermi function's argument (fd._FD_XMAX) set to 60. For the second set, our script finds the mean squared velocity at each energy in bins of 0.005 meV, on up to eight randomly shifted k-meshes.", "BoltzTraP2 interpolated the bands from 1,863 k-points that symmetry leaves distinct, and misses further points near the edges by about 1 meV. The crystal's lattice planes lie up to 12.2 Å apart, so each k-point near a band edge was put on a line of 16 across the zone, at right angles to those planes. As a check, the sums were repeated with lines of half as many, and with a Fourier series that is smoother from one line to the next, each time with other random shifts. That changes the given tables of Seebeck coefficients and conductivities by 1% or less, with a coefficient's size taken as at least 86 μV/K and at most 500.", "The highest power factor is sought among the dopings of 10¹⁷ to 10²¹ per cm³ that give the coefficient the carriers' own sign, and leave the Fermi level within 0.5 eV of the gap. At 300 K its coefficient is under 100 μV/K in size, so the carriers' own conduction of heat would leave a poor thermoelectric."]}, "run_times": {"this_property": ["r²SCAN single point (16 atoms, 20 k-points): 9 s on 4 vCPUs (AMD EPYC).", "r²SCAN single point (16 atoms, 84 k-points): 9 s on 16 vCPUs (AMD EPYC).", "r²SCAN single point with band energies, 3 runs (16 atoms, 20 k-points): from 9 s (bands at 33 k-points) to 11 s (bands at 64 k-points) on 16 vCPUs (AMD EPYC), summing to 30 s.", "r²SCAN single point with band energies (16 atoms, 20 k-points, bands at 11 k-points): 15 s on 4 vCPUs (AMD EPYC).", "r²SCAN+SOC single point with band energies, 24 runs (16 atoms, 20 k-points): from 22 s (bands at 6 k-points) to 5.9 min (bands at 97 k-points) on 16 vCPUs, summing to 38 min.", "Gaussian-process model of a hybrid's correction to the bands, 3 runs: 2 to 4 s each on 4 vCPUs (AMD EPYC), summing to 9 s.", "HSE06+SOC single point with band energies, 2 runs (16 atoms, 8 k-points, light settings): 3.7 min (bands at 18 k-points) and 3.8 min (bands at 12 k-points) on 32 vCPUs (AMD EPYC).", "BoltzTraP2, band interpolation and Boltzmann transport, 3 runs (16 atoms, 12 bands): from 13 s (959 irreducible k-points) to 32 s (1,863 irreducible k-points) on 4 vCPUs (AMD EPYC), summing to 71 s.", "Together these used 14 vCPU-hours."]}}